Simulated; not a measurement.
{"formula": "MnCoAl12", "space_group": "Amm2", "property": "Bader charges", "method": {"name": "r²SCAN, with Bader's analysis of an all-electron density by linearised augmented plane waves (LAPW), on the structure that was relaxed by PAW", "program": "The DFT code, after a first analysis in the DFT code", "known_error": "LAPW is used since a transition metal here has several Al neighbours, and the boundary between them is sensitive to the density near Al. We give no figure for LAPW's own error, and these values are for one functional, one volume and one k-mesh, and for its default basis. The DFT code warns that the density near some atoms is so flat that even a small error or strain could create a maximum there, and change an atom's charge by over 1 e."}, "notes": ["Sites are numbered by element in the order of the structure's list, and are given only where an element's atoms differ by 0.05 e or more.", "A Bader charge is not an oxidation state: in a salt it's usually smaller, and in an alloy it also counts how the atoms share the space.", "Our own script averages the atoms' charges, and gives any maximum of the density on a bond between two like atoms of a non-metal or metalloid to those atoms.", "Electrons between the atoms, as in an electride, count as an atom's unless the density has a maximum there.", "The remaining notes are on the crystal's structure and ground state.", "r²SCAN puts the magnetic metals Cr, Fe and Co too low in energy beside many of their compounds, so one that has been made can seem unstable, most of all where that element is among its competing phases.", "r²SCAN can give a metal moments that are too large, or that the real one lacks, and can choose the wrong order."], "structure": {"cell": {"a": 8.694, "b": 7.412, "c": 6.443}, "sites": [["Mn", "2a", 0, 0, 0], ["Co", "2b", 0.5, 0, 0.0728], ["Al", "4c", 0.1512, 0, 0.6813], ["Al", "4c", 0.3476, 0, 0.3867], ["Al", "4d", 0, 0.1811, 0.3291], ["Al", "4e", 0.5, 0.1824, 0.7432], ["Al", "8f", 0.252, 0.1772, 0.0322]], "relaxed_in": "r²SCAN", "starting_structure": "a guess, made by putting other elements into another crystal's structure, and relaxing or resizing it with learned potentials"}, "values": {"mean_charges_e": {"Mn": -4.48, "Co": -4.79, "Al": 0.77}, "charges_of_unlike_sites_e": {"Al1": 0.54, "Al2": 0.61, "Al3": 0.97, "Al4": 1.01, "Al5": 0.75}, "mean_basin_volumes_Å3": {"Mn": 30.9, "Co": 31.4, "Al": 12.1}}, "ground_state": {"method": "r²SCAN", "program": "dft", "energy_above_hull_meV_per_atom": 27, "magnetic_order": "antiferromagnetic"}, "notes_on_the_results": {"notes": ["No other run in this record confirms LAPW's figures.", "The LAPW run was spin-polarised, and its cell of 28 atoms ended with an absolute magnetisation of 3.97 μB, for the first analysis's 3.89."]}, "run_times": {"this_property": ["r²SCAN single point with Bader charges (28 atoms, 240 k-points, spin-polarised): 2.6 min on 16 vCPUs (AMD EPYC).", "r²SCAN all-electron LAPW single point with Bader charges (28 atoms, 240 k-points, spin-polarised): 5.7 min on 16 vCPUs (Intel Xeon).", "Together these used 2.2 vCPU-hours."]}}